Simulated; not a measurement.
{"fragment": "HF", "formula": "HF", "covered_by": "F*, 12 in the cell, or 11.9 a nm²", "face": "Rh(111)", "about": "Part of a network of reactions for the thermal atomic layer deposition of Rh on itself. The slab was cut from the crystal at rev-vdW-DF2's lattice (a = 3.811 Å), and is 6.6 Å thick, with its lowest 50% of atoms held. In rev-vdW-DF2's tests of this slab with Cl, CO and an adatom, a finer k-mesh than the energies' moved an energy of adsorption by up to 0.01 eV (0.6%), a wider cell (where the site was the same) by 0.04 eV (2.1%), and more held layers by 0.06 eV (3.0%), where the percentages are of those energies' mean size. The clean slab has no moment in rev-vdW-DF2, but r²SCAN+rVV10 has a magnetic state that is 3 meV an atom lower, which isn't used.", "method": "Plane-wave PAW DFT in our DFT code. rev-vdW-DF2 made the structures and vibrations, from starts that learned potentials proposed, and r²SCAN+rVV10, optB88-vdW and RPBE are single points on those structures. optB88-vdW is close kin to rev-vdW-DF2, so their agreement shows little. RPBE has no dispersion, so it binds large fragments too weakly, to the slab and to each other. A star marks what is adsorbed. Energies are electronic, with no zero-point energy unless they say so. PET-MAD ran with D3 dispersion. The slab is Rh64, with its lowest 32 atoms held, in a cell of 1.01 nm² by 22.5 Å, with a dipole correction. Its k-mesh is 2×2 shifted for structures and 3×3 shifted for energies, which are extrapolated from a Gaussian smearing of 0.2 eV. Each energy had a search for lower electronic states. rev-vdW-DF2's also tested for a magnet, and the other methods have spin only where it found one. In a bond or a structure the slab's atoms are marked (s) and the layer's (l), and z is from the slab's highest atom under the layer alone. Atoms count as bonded within 1.22 times the sum of their covalent radii plus 0.1 Å, and hollows of different stacking aren't told apart. Wavenumbers are with the slab held still, so by the reduced mass the stretch of a bond to one of its atoms is too low, by up to about half where that atom is much the lighter. The layer is held still too, so the stretch of a heavy atom's bond to one of its light atoms can be several times too low. The layer's copies are spectators, and whatever the equation names is added to them. Every structure has that same count, which stay whole on the slab but are arranged anew, and its energy is taken against the layer alone, as its own search arranged it, which needn't be the lowest way. What is added can squeeze the spectators into the rest of a small cell, which can cost more than on a wide face at this coverage. Only a metal atom that is added, bare or in a complex, may bond to spectators, and not if one of its ligands is their like. Any other bond to one counts as another species, and so as another step. Whether such a layer would form, or last at a process's temperature, isn't tested here.", "the_layer_alone_in_rev-vdW-DF2": {"copies_by_their_bonds": {"F to 2 Rh": 6, "F to 1 Rh": 4, "F to 3 Rh": 2}}, "known_errors": ["Against 9 binding energies of H, O and small molecules on Ru, Rh and Ir, derived from measurements, the mean absolute error was 0.33 eV (29% of the mean size) in rev-vdW-DF2, 0.49 (43%) in r²SCAN+rVV10, 0.33 (29%) in optB88-vdW and 0.29 (25%) in RPBE. In rev-vdW-DF2, all of them were too strong. RPBE's error is mostly that of NH₃ and two alkanes, which it binds too weakly or not at all. In rev-vdW-DF2, 7 differences between them of over 0.2 eV (0.61 on average) were 25% off, and 100% had the right sign. So rev-vdW-DF2 missed our pass mark (0.2 eV and 25%, with differences under 50% off and 85% right in sign). Trends between faces are barely tested. No measured case had a halogen, a precursor or a large ligand, or was on Mo or a compound.", "That check is of clean faces. Among spectators only two values were checked, water's binding among O on Ru and CO's barrier to burning among O on Rh (with 0.44 of a layer, against the measured 0.5), and the mean absolute error was 0.18 eV (20% of the mean size) in rev-vdW-DF2, 0.33 (37%) in r²SCAN+rVV10, 0.18 (21%) in optB88-vdW and 0.27 (30%) in RPBE. These are too few for a pass.", "A lower arrangement may exist. A fragment that is no step's reactant has seldom had such a start.", "Of 161 random states and tops on covered faces, a search twice as long from another seed found one lower by over 0.1 eV for 29 (18%), by 1.12 eV at most, and only a higher one for 25. It found one for 1 of the 2 that had none.", "In 14 random cases with no spin in the narrower cells, VASP's r²SCAN+rVV10 gave the saddles' heights over their two ends within 0.008 eV of this program's on average (1.0% of their mean size), and 0.04 eV at worst."], "search": "The learned potential PET-MAD relaxed 72 starts, and then 48 changes to the lowest. Some were set aside, as it bonded to a spectator (25 starts). Another learned potential relaxed the lowest again. DFT relaxed 5 of the proposed structures.", "reaction": "HF(g) → HF*", "its_energy_eV": {"covered": {"rev-vdW-DF2": -0.65, "r²SCAN+rVV10": -0.82, "optB88-vdW": -0.66, "RPBE": -0.08, "range": "0.74 eV, 134% of their mean size (0.17 eV without RPBE)", "signs": "agree"}, "clean": {"rev-vdW-DF2": -0.19, "r²SCAN+rVV10": -0.25, "optB88-vdW": -0.21, "RPBE": -0.05}}, "rise_from_the_clean_face_eV": {"rev-vdW-DF2": -0.47, "r²SCAN+rVV10": -0.57, "optB88-vdW": -0.45, "RPBE": -0.03, "range": "0.54 eV, 142% of their mean size (0.12 eV without RPBE)", "signs": "too near zero to tell"}, "in_rev-vdW-DF2": {"bonded": "F to 1 Rh", "bonded_on_the_clean_face": "no bond to the slab", "bonds_to_the_slab_Å": {"F1–Rh(s)": [2.11]}, "own_bonds_Å": {"F1–H2": 1.05}, "bader_charge_e": 0.08, "bader_charges_e": {"F1": -0.63, "H2": 0.72}, "work_function_eV": {"the_layer_alone": 8.14, "with_it": 8.06}, "wavenumbers_cm-1": "162 249 366 928 1185 1887", "to_the_nearest_spectators_Å": ["H2–F(l) 1.31", "F1–F(l) 2.75", "F1–F(l) 2.76"], "structure_Å": "F1 0.00 0.00 2.07; H2 -0.55 -0.89 2.20; Rh(s) 0.16 0.17 -0.02; F(l) -1.29 -1.94 1.96; F(l) -2.27 1.46 1.56; F(l) 1.46 -2.33 1.85"}, "notes": ["HF* is bound differently on the clean face (no bond to the slab), so the two faces' values are of unlike states."], "doubts": ["Some of these results are doubtful; see the notes after them."], "notes_on_the_results": {"doubts": ["In rev-vdW-DF2 3 of 5 starts of HF* didn't stay as they were. The lowest of those bonded to a spectator, or changed or pushed off one, 0.06 eV below the given state, which may be short-lived."]}, "run_times": ["a search for a fragment's layers with the learned potential PET-MAD (88 atoms): 1,709 s on 16 vCPUs (AMD EPYC).", "anneals by molecular dynamics, and relaxations with a learned potential, and not DFT (76 atoms): 104 s on one shared H100.", "relaxations with a learned potential, and not DFT, 2 runs (76 to 78 atoms): 1 to 2 s each on one shared H100.", "rev-vdW-DF2 relaxation of a slab in our DFT code, 9 runs (76 to 78 atoms): 58 to 473 s each on 16 vCPUs (AMD EPYC, Intel Xeon).", "rev-vdW-DF2 single point on a slab in our DFT code, with a search for lower electronic states, 3 runs (76 to 78 atoms): 21 to 1,056 s each on 16 vCPUs (AMD EPYC, Intel Xeon).", "a search for a fragment's poses with the learned potential PET-MAD (66 atoms): 95 s on 16 vCPUs (AMD EPYC).", "a search for a fragment's poses among spectators with the learned potential PET-MAD (78 atoms): 273 s on 16 vCPUs (AMD EPYC).", "r²SCAN+rVV10 single point on a slab in our DFT code, with a search for lower electronic states, 2 runs (76 to 78 atoms): 120 to 145 s each on 16 vCPUs (AMD EPYC).", "optB88-vdW single point on a slab in our DFT code, with a search for lower electronic states, 2 runs (76 to 78 atoms): 36 to 58 s each on 16 vCPUs (AMD EPYC).", "RPBE single point on a slab in our DFT code, with a search for lower electronic states, 2 runs (76 to 78 atoms): 35 to 161 s each on 16 vCPUs (AMD EPYC, Intel Xeon).", "rev-vdW-DF2 force constants of an adsorbate by finite differences in our DFT code (78 atoms): 229 s on 16 vCPUs (Intel Xeon)."]}